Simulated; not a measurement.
{"formula": "PtAuGa2", "space_group": "C2/m", "property": "orbital make-up of the electronic states", "method": {"name": "r²SCAN, with Löwdin's projections of the states", "program": "our DFT code", "known_error": "In our tests on 61 crystals, our DFT code and VASP agreed within 0.05 eV on a centre and 1 point on a share nine times in ten, but another choice of orbitals often changes a share by 10 to 60% of itself, and typically moves a centre by 0.1 eV, or by 0.3 for an early metal's d and 0.7 for a metal's p."}, "notes": ["Our DFT code projects the states on free atoms' orbitals, made orthogonal by Löwdin's method, and our own script averages over energy, so counts and shares are approximate.", "A shell's centre is the mean energy of the middle 80% of its filled states, over all its element's atoms, and its marks are the means around their 10% and 90% points. Its count includes its share of the bonds, so a formally empty shell has one too.", "Energies are from the Fermi level, and states are counted down to −12 eV, or −17 for Ga 4s and Ga 4p. A shell may have gaps between its marks, so its centre is a mean and needn't be a level. Weight in a distant band can pull a mark far out, and the centre too.", "Densities of states are of both spins, and are converged to about 5%, except beside narrow peaks and in dips. Those at the Fermi level are averaged over about 0.1 eV, so beside a steep edge they take in its tail.", "The rest of the states lies in shells that aren't named, such as most elements' outer s, or in no orbital, as between the atoms. Most metals' empty p shells aren't projected on, so their neighbours' counts and shares take in part of that weight.", "These states are calculated without spin–orbit coupling, which would split Au 5d and Pt 5d."], "caution": "The crystal's structure or ground state is in some doubt; see the notes after the results.", "structure": {"cell": {"a": 6.816, "b": 3.896, "c": 5.394, "beta": 89.97}, "sites": [["Pt", "2a", 0, 0, 0], ["Au", "2c", 0, 0, 0.5], ["Ga", "4i", 0.3315, 0, 0.2257]], "relaxed_in": "r²SCAN", "starting_structure": "a calculated one from the Alexandria database"}, "values": {"filled_shells": {"Pt 5d": {"electrons_per_atom": 9.0, "centre_eV": -3.99, "lower_mark_eV": -6.5, "upper_mark_eV": -2.5}, "Au 5d": {"electrons_per_atom": 9.5, "centre_eV": -5.36, "lower_mark_eV": -7.0, "upper_mark_eV": -3.6}, "Ga 4s": {"electrons_per_atom": 1.3, "centre_eV": -6.54, "lower_mark_eV": -9.4, "upper_mark_eV": -1.5}, "Ga 4p": {"electrons_per_atom": 2.0, "centre_eV": -4.05, "lower_mark_eV": -8.1, "upper_mark_eV": -0.5}}, "states_at_the_fermi_level_per_eV_per_atom": 0.34, "mean_states_per_eV_per_atom_in_ranges_from_the_fermi_level": {"−1.5 to 0 eV": 0.29, "−0.3 to 0 eV": 0.34, "0 to 0.3 eV": 0.37, "0 to 1.5 eV": 0.36}, "shares_at_the_fermi_level_percent": {"Ga 4p": 61, "Pt 5d": 14, "Ga 4s": 11, "Au 5d": 6, "the rest": 8}, "states_at_the_fermi_level_per_eV_per_atom_of_its_element": {"Pt 5d": 0.19, "Au 5d": 0.081, "Ga 4s": 0.076, "Ga 4p": 0.42}}, "ground_state": {"method": "r²SCAN", "program": "our DFT code", "energy_above_hull_meV_per_atom": 27, "magnetic_order": "none"}, "notes_on_the_results": {"notes": ["Within 1.5 eV of the Fermi level the density of states, per eV and atom and averaged over about 0.1 eV, is highest (0.47) at +0.70 eV. Within 1.5 eV of the Fermi level it is lowest (0.24) at −0.65 eV.", "The remaining notes are on the crystal's structure and ground state.", "The crystal's structure is within 0.1 Å of space group P-3m1.", "The crystal lies 27 meV per atom above another structure of this formula, one built by analogy with a form of Er₂PtAu, in space group Pmc2_1."]}, "run_times": {"this_property": ["Our DFT code, r²SCAN single point with density of states (4 atoms, 847 k-points, 4,332-point k-mesh for the density of states): 20 s on 16 vCPUs (Intel Xeon)."]}}